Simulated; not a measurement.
{"formula": "YScIrO6", "space_group": "P-31c", "property": "refractive index and optical absorption", "method": {"name": "r²SCAN by independent particles, moved to HSE06's gap, without excitons, local fields, phonons or spin–orbit coupling", "program": "dft", "known_error": "We have no test on magnets, and in our tests on 54 other crystals with direct gaps over 1.2 eV, it missed the refractive index measured below the gap by 3% on average."}, "notes": ["Spin–orbit coupling, which is left out, may change the gap and this spectrum.", "The onsets share the error of HSE06's gap. In our one test on a magnet of a 4d or 5d metal HSE06's gap was about 2 eV wider than the measured one, and in 44 magnetic insulators of 3d metals it missed by 0.7 eV on average.", "The remaining notes are on the crystal's structure and ground state.", "With spin–orbit coupling a gap in r²SCAN is usually too narrow, so it needn't be nearer the real one than the gap without.", "The magnetic orders were compared without spin–orbit coupling, which is strong on Ir, and can change which is lowest.", "r²SCAN can choose the wrong magnetic order, or give one to a crystal that really has none."], "caution": "Some of these results are doubtful; see the notes after them.", "structure": {"cell": {"a": 5.24, "c": 9.632}, "sites": [["Y", "2b", 0, 0, 0], ["Sc", "2c", "1/3", "2/3", 0.25], ["Ir", "2d", "2/3", "1/3", 0.25], ["O", "12i", 0.0241, 0.3661, 0.638]], "relaxed_in": "r²SCAN", "starting_structure": "a calculated one from the Alexandria database"}, "values": {"refractive_index_at_long_wavelengths": 2.5, "electronic_permittivity": 6.24, "refractive_index_at_589_nm": 3.31, "refractive_index_at_589_nm_by_polarisation": {"across c": 3.31, "along c": 3.32}, "birefringence_at_long_wavelengths": 0.123, "birefringence_at_589_nm": 0.22, "abbe_number": null, "onset_of_direct_absorption_at_1_per_μm_eV": 1.98, "onset_above_band_gap_eV": 0.25, "onset_of_direct_absorption_at_10_per_μm_eV": 2.19, "direct_absorption_at_589_nm_per_μm": 4.7, "efficiency_of_an_ideal_solar_cell_0.5_μm_thick_by_direct_absorption_percent": 21.4}, "ground_state": {"method": "r²SCAN", "program": "dft", "energy_above_hull_meV_per_atom": 29, "magnetic_order": "antiferromagnetic", "kind_of_order_is_decided_in_this_method": false}, "notes_on_the_results": {"notes": ["Every transition is moved up by 1.15 eV, which makes the least direct gap 1.79 eV, as in HSE06. The band gap in HSE06 is 1.73 eV, and without phonons nothing is absorbed between the two.", "The transition across r²SCAN's least direct gap is weak: its Kane energy 2|p|²/m is 0.02 eV, as a mean over polarisations (0.01 across c and 0.06 along c). No transition at that point up to 3.0 eV higher has a mean Kane energy of 1 eV.", "Some polarisation reaches 1 per μm at 1.85 eV, and at 2.02 eV all of them do, a spread of 0.16 eV. By axis, it is first reached at 1.99 eV across c and 1.88 eV along c.", "Up to 9 eV, the mean ε₂, smoothed, has peaks of 7.3 at 2.5 eV, 7.0 at 3.8 eV and 1.6 at 5.7 eV.", "Light of 589 nm lies above the direct gap, so the index there is the real part of a complex one, which we haven't tested and which can change fast with the wavelength. The mean index doesn't rise from 656 nm to 486, where it is 2.95 and 2.23, so it has no Abbe number.", "Sunlight (AM1.5G) offers 21.6 mA/cm² above the band gap of 1.73 eV, of which a film 500 nm thick on a mirror, with no reflection at its front, absorbs 16.3 by direct transitions. With only the radiative loss of a perfect absorber with that gap, a film's efficiency would be 21.4%. That is as uncertain as the absorption near the edge.", "The shift exceeds the gap that it corrects, so the strength of the absorption near the edge is uncertain. Where that absorption is strong, the index is uncertain too, even at long wavelengths. In a magnet one shift for all transitions is crude, and those within an ion's own shell, which colour many such crystals, are missing. Its magnetic order, with its orbitals, has less symmetry than the given structure, and so adds to any difference between polarisations. Domains, or warmth, would average that part out. If p, d or f levels of Ir form a band edge, spin–orbit coupling mixes them, which can brighten a weak or forbidden transition, though not one that parity forbids, and can shrink the spread between polarisations.", "The order of its spins splits polarisations that the given structure makes alike, so the spread of the onsets is unsure, and the birefringence may owe something to that order.", "HSE06 can hold up moments and open a false gap in a compound of a 4d or 5d metal that is really a metal, as many ruthenates and molybdates are.", "The remaining notes are on the crystal's structure and ground state.", "The magnetic order is undecided, since the states that were compared may fill their orbitals differently.", "The ground state's band edges weren't searched for again with spin–orbit coupling, so its gap with that may be too wide.", "Without a U, the gap in r²SCAN of a compound with moments on an open d shell can be several times too narrow."]}, "run_times": {"this_property": ["HSE06 single point with band energies (36 atoms, 16 k-points, bands at 8 k-points, spin-polarised): 2.2 min on 16 vCPUs (AMD EPYC).", "r²SCAN single point with independent-particle optics, 2 runs (36 atoms, 90 k-points, spin-polarised): 49 s (1 k-point for the optics, 106 empty bands) and 36 min (161 empty bands) on 16 vCPUs (AMD EPYC).", "Together these used 10 vCPU-hours."]}}